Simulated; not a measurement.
{"formula": "Na4ZrMo4O16", "space_group": "I4_1/a", "property": "spin–orbit splittings at the band edges", "method": {"name": "r²SCAN with spin–orbit coupling", "program": "dft", "known_error": "In our tests on 11 semiconductors with no atom heavier than tellurium, r²SCAN's split-off energies were typically 5% under the measured ones (in Carrier and Wei, arXiv:cond-mat/0403409), while its gaps are usually too narrow, and its spin splittings have had only one test against measurement (Sakano et al., arXiv:1205.3005)."}, "notes": ["The bands, and so the gap, were made self-consistent with spin–orbit coupling, with no atom moved.", "The crystal has an inversion, which with time reversal keeps every level twofold, so no band's spins are split.", "The remaining notes are on the crystal's structure and ground state.", "In a wide-gap oxide of Ti, V, Nb, Ta, Mo or W, the gap in r²SCAN is typically 0 to 15% below the measured edge of absorption, by our tests."], "values": {"r²SCAN_gap_without_the_coupling_eV": 4.04, "r²SCAN_gap_with_the_coupling_eV": 4.04, "valence_top_at": "Γ", "conduction_bottom_at": "Γ", "valence_spin_splitting_meV": 0, "valence_spin_splitting_coefficient_α_eV_Å": 0, "conduction_spin_splitting_meV": 0, "conduction_spin_splitting_coefficient_α_eV_Å": 0}, "structure": {"origin_choice": 2, "cell": {"a": 11.076, "c": 11.565}, "sites": [["Na", "16f", 0.1132, 0.0256, 0.347], ["Zr", "4a", 0, 0.25, 0.125], ["Mo", "16f", 0.0861, 0.0698, 0.876], ["O", "16f", 0.0442, 0.3997, 0.799], ["O", "16f", 0.0575, 0.3617, 0.2743], ["O", "16f", 0.0793, 0.4198, 0.0576], ["O", "16f", 0.1751, 0.4569, 0.4699]], "relaxed_in": "r²SCAN", "starting_structure": "a measured one from the Crystallography Open Database"}, "ground_state": {"method": "r²SCAN", "program": "dft", "energy_above_hull_meV_per_atom": 0, "magnetic_order": "none"}, "notes_on_the_results": {"notes": ["Without the coupling, neither edge is a threefold level that lies clear of the other bands, so no split-off energy is given."]}, "run_times": {"this_property": ["r²SCAN+SOC single point with band energies (50 atoms, 16 k-points, with a search for the band edges over many further k-points): 34 s on 16 vCPUs (AMD EPYC)."]}}